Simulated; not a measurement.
{"material": "amorphous Si₇₀W₁₅Zr₁₅ oxide", "family": "optical oxide films and glasses", "design": {"base": "Si", "second": "W", "second_percent": 15, "third": "Zr", "third_percent": 15, "fourth": null, "fourth_percent": 0}, "nominal_atomic_percent": {"O": 68.25, "Si": 22.22, "W": 4.76, "Zr": 4.76}, "method": "One cell of this glass, which learned potentials quenched from the melt and DFT then relaxed. One cell's values scatter about the glass's. Springs kept the hot anions from pairing. So fast a quench leaves more disorder than a real glass has, and the composition may really crystallise or unmix. VASP then calculated the cells in r²SCAN+rVV10 at one k-point, without spin. A cell counts as relaxed if no force is over 0.15 eV/Å. A learned potential proposes how the ions follow a strain or a field, and directions in which it slides are pinned. That can leave one cell's modulus a fifth too high. The moduli are Voigt's averages, an upper bound. Neighbours are counted within 1.32 times the cation's usual distance to its three nearest anions, and their means are over the cations. The mean bond length averages each kind of bond's median. The formation energy is from the elements' crystals and molecules, whose runs had their own cutoff and k-meshes, with no correction. The electrons' responses are plain r²SCAN's. The spectrum is of independent electrons on a finer mesh, with the empty bands raised by HSE06's shift. Tauc's line is fitted where α is 30,000 to 200,000 per cm, and no gap is given where it ends well below the cells' lowest transitions. The index is at 633 nm, from ε∞ in a finite field, with that spectrum's dispersion.", "check_against_measurements": {"summary": "Against measurements on dense films and bulk glasses of oxides and oxynitrides, this method's mean error, and its root-mean-square error in a change, were: density 1% low and 5% (45 cases); Young's modulus 18% low and 21% (29 cases); index 1% high and 3% (34 cases); dielectric constant κ 3% low and 37% (76 cases); Tauc gap 13% low and 23% (31 cases, and 1 with no value). Over amorphous materials of all sorts, they were 1% high and 2% for 50 bond lengths, and 1% high and 13% for 53 coordination numbers. No formation energy or thermal conductivity was compared.", "properties": {"density": {"bar": "met", "least_change_taken_as_resolved": "12%"}, "Young's modulus": {"bar": "missed, with an error in a change of 21% (23% among films), against a bar of 11% and 64% for predicting no change", "least_change_taken_as_resolved": "26%"}, "refractive index": {"bar": "missed, with an error in a change of 4.1% among films, against a bar of 3.5% and 19% for predicting no change", "least_change_taken_as_resolved": "7%"}, "dielectric constant κ": {"bar": "missed, with an error in a change of 37% (45% among films), against a bar of 15% and 90% for predicting no change", "least_change_taken_as_resolved": "57%"}, "Tauc gap": {"bar": "missed, with an error in a change of 23%, against a bar of 9% and 39% for predicting no change", "least_change_taken_as_resolved": "26%"}, "mean bond length": {"bar": "missed, with an error in a change of 2.7% among films, against a bar of 2% and 22% for predicting no change", "least_change_taken_as_resolved": "4%"}, "mean coordination number": {"bar": "missed, with an error in a change of 13% (15% among films), against a bar of 10% and 69% for predicting no change", "least_change_taken_as_resolved": "17%"}}}, "atoms_in_the_cell": {"O": 66, "Si": 22, "W": 4, "Zr": 5}, "density_g_per_cm3": 3.681, "youngs_modulus_gpa": 85.131, "mean_coordination": 4.355, "mean_bond_length_angstrom": 1.741, "formation_energy_ev_per_atom": -2.928, "static_dielectric_constant": 7.239, "refractive_index": 1.733, "tauc_gap_ev": 3.587, "bulk_modulus_gpa": 59.245, "shear_modulus_gpa": 33.768, "electronic_dielectric_constant": 2.914, "hse06_gap_between_levels_at_gamma_ev": 3.851, "failures": [], "structure_from_the_learned_potential": {"cubic_cell_side_angstrom": 10.932, "positions_angstrom": {"O": [[8.789, 9.162, 3.632], [5.005, 3.972, 3.787], [1.552, 3.026, 8.034], [10.845, 1.074, 8.057], [2.991, 8.555, 1.163], [4.503, 8.471, 10.009], [0.115, 9.088, 1.368], [9.321, 2.326, 1.143], [2.834, 4.834, 2.375], [4.033, 2.429, 6.904], [6.576, 1.534, 0.036], [2.072, 7.471, 9.975], [5.986, 7.581, 8.008], [7.208, 2.629, 2.739], [3.734, 10.728, 5.338], [7.723, 10.642, 1.638], [6.376, 9.934, 9.32], [3.103, 4.913, 7.393], [2.64, 2.453, 0.786], [3.33, 8.058, 5.901], [1.108, 5.606, 0.699], [5.517, 6.592, 5.448], [8.076, 9.569, 6.126], [4.106, 0.257, 0.16], [5.726, 4.32, 7.305], [4.295, 9.67, 7.688], [8.832, 5.619, 3.879], [8.81, 9.138, 10.858], [0.485, 4.957, 3.372], [3.191, 5.728, 4.697], [6.264, 9.551, 4.166], [7.974, 6.675, 9.968], [0.256, 2.678, 10.229], [10.607, 2.844, 5.999], [4.312, 7.889, 3.523], [8.682, 2.396, 9.593], [7.632, 5.46, 1.456], [1.2, 9.59, 4.041], [2.708, 3.042, 4.456], [0.987, 5.314, 9.015], [6.797, 7.192, 3.167], [9.988, 0.153, 2.386], [8.471, 6.935, 6.449], [8.078, 4.238, 6.374], [10.475, 7.232, 10.167], [4.159, 3.596, 9.387], [10.613, 0.216, 5.594], [9.114, 8.57, 8.35], [5.704, 9.045, 1.589], [9.465, 4.613, 10.739], [9.039, 7.553, 1.885], [1.496, 7.289, 2.714], [6.215, 2.105, 5.494], [6.946, 4.198, 10.162], [1.74, 9.89, 6.676], [4.885, 1.495, 3.128], [1.913, 0.827, 9.804], [2.0, 10.876, 1.581], [6.48, 2.187, 8.423], [8.567, 1.561, 6.776], [0.589, 5.172, 6.42], [3.968, 6.135, 0.243], [9.691, 2.767, 3.722], [8.072, 0.598, 4.223], [10.512, 8.568, 6.017], [5.232, 3.532, 1.28]], "Si": [[1.505, 4.627, 7.632], [5.325, 8.895, 8.675], [7.754, 9.981, 4.598], [7.975, 5.28, 10.834], [8.128, 6.423, 2.685], [0.553, 9.785, 5.585], [9.058, 8.399, 6.738], [3.319, 9.596, 6.411], [7.087, 2.573, 9.903], [3.448, 7.593, 10.82], [0.959, 1.876, 9.008], [9.714, 3.016, 10.671], [5.593, 2.861, 2.682], [4.076, 7.056, 4.902], [4.208, 3.762, 7.782], [1.402, 5.713, 2.31], [2.662, 0.915, 0.349], [0.89, 6.39, 10.191], [10.233, 1.438, 6.598], [5.776, 8.433, 3.053], [9.068, 7.904, 9.819], [3.401, 4.362, 3.867]], "W": [[8.784, 1.642, 2.796], [9.113, 9.486, 1.793], [7.17, 2.737, 6.804], [1.632, 9.161, 2.253]], "Zr": [[3.687, 4.111, 0.309], [10.264, 4.558, 4.948], [4.115, 1.691, 5.032], [5.933, 10.545, 0.235], [6.689, 6.147, 6.872]]}}, "structure_relaxed_by_dft": {"cubic_cell_side_angstrom": 10.893, "positions_angstrom": {"O": [[8.764, 9.115, 3.621], [4.99, 3.959, 3.77], [1.561, 3.005, 7.993], [10.799, 1.053, 8.046], [2.996, 8.539, 1.153], [4.509, 8.455, 9.957], [0.133, 9.029, 1.377], [9.306, 2.308, 1.127], [2.824, 4.821, 2.36], [4.003, 2.388, 6.862], [6.574, 1.557, 0.07], [2.068, 7.466, 9.922], [5.994, 7.573, 7.961], [7.197, 2.625, 2.734], [3.715, 10.65, 5.275], [7.715, 10.631, 1.655], [6.401, 9.921, 9.285], [3.1, 4.894, 7.343], [2.633, 2.45, 0.81], [3.307, 8.013, 5.928], [1.105, 5.601, 0.695], [5.497, 6.553, 5.432], [8.042, 9.516, 6.108], [4.114, 0.26, 0.163], [5.705, 4.271, 7.265], [4.315, 9.675, 7.649], [8.767, 5.589, 3.858], [8.787, 9.132, 10.817], [0.465, 4.942, 3.362], [3.163, 5.704, 4.685], [6.23, 9.531, 4.162], [7.92, 6.675, 9.933], [0.265, 2.696, 10.181], [10.545, 2.845, 6.015], [4.266, 7.887, 3.534], [8.648, 2.411, 9.53], [7.552, 5.431, 1.444], [1.212, 9.56, 4.053], [2.688, 3.019, 4.424], [1.006, 5.286, 8.989], [6.744, 7.167, 3.163], [9.977, 0.148, 2.404], [8.468, 6.874, 6.42], [8.051, 4.196, 6.348], [10.427, 7.202, 10.122], [4.128, 3.57, 9.347], [10.572, 0.219, 5.58], [9.083, 8.543, 8.313], [5.683, 9.012, 1.579], [9.415, 4.615, 10.702], [8.982, 7.513, 1.851], [1.505, 7.263, 2.726], [6.188, 2.081, 5.434], [6.902, 4.202, 10.077], [1.737, 9.873, 6.689], [4.86, 1.487, 3.077], [1.906, 0.813, 9.787], [1.996, 10.846, 1.598], [6.425, 2.144, 8.397], [8.513, 1.525, 6.771], [0.579, 5.177, 6.397], [3.961, 6.128, 0.236], [9.679, 2.762, 3.718], [8.059, 0.598, 4.223], [10.487, 8.523, 5.991], [5.226, 3.546, 1.261]], "Si": [[1.501, 4.608, 7.593], [5.34, 8.892, 8.633], [7.73, 9.943, 4.583], [7.919, 5.273, 10.786], [8.066, 6.393, 2.666], [0.56, 9.754, 5.587], [9.033, 8.353, 6.708], [3.31, 9.563, 6.4], [7.051, 2.57, 9.855], [3.445, 7.59, 10.768], [0.963, 1.863, 8.977], [9.68, 3.018, 10.622], [5.588, 2.858, 2.657], [4.048, 7.029, 4.907], [4.179, 3.723, 7.74], [1.389, 5.691, 2.307], [2.666, 0.911, 0.364], [0.891, 6.379, 10.145], [10.174, 1.428, 6.594], [5.736, 8.416, 3.052], [9.028, 7.887, 9.779], [3.385, 4.344, 3.851]], "W": [[8.771, 1.629, 2.783], [9.101, 9.442, 1.785], [7.117, 2.706, 6.777], [1.656, 9.126, 2.274]], "Zr": [[3.663, 4.111, 0.308], [10.194, 4.546, 4.948], [4.093, 1.658, 4.984], [5.951, 10.519, 0.246], [6.678, 6.107, 6.855]]}}, "run_times": ["melt and quench on the learned potential PET-MAD-S 1.6 (with VASP's single points, to correct its pressure), 6 runs (97 to 101 atoms): 7,277 to 13,221 s each on 4 vCPUs (AMD EPYC).", "r²SCAN+rVV10 relaxation in VASP, 6 runs (97 to 101 atoms): 426 to 642 s each on 16 vCPUs (AMD EPYC, Intel Xeon).", "r²SCAN response to a field in VASP, 4 runs (97 to 101 atoms): 2,738 to 3,176 s each on 16 vCPUs (AMD EPYC).", "r²SCAN response to a field in VASP (again, by damped steps, as the Born charges had missed their sum rule) (101 atoms): 2,439 s on 16 vCPUs (AMD EPYC).", "r²SCAN+rVV10 force constants in VASP, 4 runs (97 to 101 atoms): 573 to 925 s each on 16 vCPUs (AMD EPYC).", "r²SCAN+rVV10 elastic constants in VASP, 5 runs (97 to 101 atoms): 970 to 1,426 s each on 16 vCPUs (AMD EPYC).", "HSE06 levels in VASP, 4 runs (97 to 101 atoms): 98 to 277 s each on 16 vCPUs (AMD EPYC, Intel Xeon).", "r²SCAN optical spectrum in VASP, 4 runs (97 to 101 atoms): 560 to 825 s each on 16 vCPUs (AMD EPYC).", "r²SCAN+rVV10 elastic constants in VASP, with no result: 1,270 s on 16 vCPUs (AMD EPYC)."]}